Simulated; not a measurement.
{"defect": "interstitial O", "place": "0.8 Å into the amorphous HfSiO₄ from interface 2, the lower (001) face of Si under HfSiO₄", "stack": "HfSiO₄ on Si(001)", "series": ["interstitial O in a stack of HfSiO₄ on Si(001), by its depth at interface 2, the lower (001) face of Si under HfSiO₄"], "model": "The clean cell has 234 atoms and is 10.9 × 10.9 Å in the plane. It repeats 17 Å of Si and 16 Å of amorphous HfSiO₄, with no vacuum. The cell is a periodic stack of 17 Å of Si(001), at its own r²SCAN lattice in the plane, and 16 Å of amorphous HfSiO₄, of about 5.5 g/cm³. The channel's two faces have 24 Si–O and 4 Si–H bonds, and 2 Si–Si between their own atoms. The film has just enough oxygen to close every shell. The learned potentials NEP89 and PET-MAD melted the film and cooled it over about 160 ps, with restraints that kept the faces' chosen bonds, the layers and a small dipole, and kept it from crystallising. It was chosen from several such quenches for a clean gap and a weak field in the channel, in r²SCAN. r²SCAN made and undid 24 defects in it, to let it settle, and relaxed its atoms and its period. A real interface has many local structures, and this is only one model.", "method": "Plane-wave PAW DFT in our DFT code, with waves that fade out about a cutoff of 510 eV and end at 561, the one k-point (¼, ¼, ¼) and 0.01 eV of Gaussian smearing. The meta-GGA r²SCAN and the screened hybrid HSE06 each relaxed all the atoms, at a fixed lattice. The learned potential PET-MAD, which knows no charge, relaxed 78 starts near this site and proposed 27 forms. Rough neutral single points, and then the relaxed states' orbitals, suggested which charges could be stable with the Fermi level between about -1.6 and 2.7 eV on HSE06's scale below. No charge past ±4 was tried, nor past ±2 in a cell that differs from the clean one only by an O atom or an added H. r²SCAN relaxed the likeliest forms, and some that were built by rule, with the charge +1, 0, −1 or −2. In each charge that it held, it also relaxed any new form among the lowest two that another learned potential found from those forms and 32 or more distortions. That search had two rounds, whose starts and forms are counted together, repeats included. The second had more and other distortions, and handed up to twice as many forms to r²SCAN. HSE06 relaxed the lowest of them and further starts, with the charge +1, 0, −1 or −2. Each charge's lowest state was then solved again, in every functional, with a free spin and a search for lower electronic states. A charge counts only if it stays at the defect. Its periodic images are removed by this study's own solution of Komsa and Pasquarello's model, with a Gaussian charge and a fitted dipole between layers of calculated permittivity, lined up at the far atoms. As a check, HSE06 relaxed each state again in a cell of twice the area, without that search. A layer's band edges are calculated apart, in the same functional on a k-mesh, and lined up by the potential at its inner atoms. They are the bulk material's, and lack a thin layer's confinement, though a monolayer's are those of the lone sheet. A crystal's have r²SCAN's shift from spin–orbit coupling, which nothing else has, and a glass's lie in the tails of its bands. No energy has vibrations or temperature.", "known_errors": "Against 10 measured levels of dangling bonds at Si and SiC under SiO₂, HSE06 was 0.58 eV off on average (28% of the gap). That failed our check, as it did no better between like cases than predicting no change. On Si its +1/0 levels were on average 0.31 eV too low (28%), and its 0/−1 levels 0.13 eV too high (12%). On SiC those of a C adatom over a second-layer C, which may not be the measured centre, were 2.01 eV too high (62%). Against 46 measured levels of main-group defects in bulk crystals, placed in the middle of such stacks' channels, HSE06 gave a value for 43, and was 0.13 eV off on average (7% of the gap). That missed our marks, but beat predicting no change between like cases. Against 24 measured levels of transition metals placed likewise, HSE06 was 0.18 eV off on average (13% of the gap). That passed our check. Against 9 measured levels in insulators, which are less surely assigned, HSE06 gave a value for 7, and was 0.54 eV off on average (8% of the insulator's calculated gap), mostly too low. That missed our marks, but beat predicting no change between like cases. Against 36 measured valence offsets at insulators, HSE06 was 0.73 eV off on average (36% of their size), mostly too low. That missed our marks, but beat predicting no change between like cases. HSE06's isotropic hyperfine couplings were a median of 22% from 9 measured ones. That missed our marks, but beat predicting no change between like cases. A 4×4 k-mesh moved r²SCAN's formation energies of seven defects by up to 0.03 eV (about 1%) in a stack on Si that is 12 Å wide, and a Si vacancy's by 0.18 eV (about 5%) in one of 11 Å. The search for forms had one round unless the method says two, and it can miss a lower one, above all in a glass. After one round, a harder search put some charge over 0.1 eV lower in r²SCAN in 18 of 70 random defects, by 0.55 eV on average (19% of those formation energies) and up to 1.3. After two, a third round did so in 8 of 50 others, by 0.47 eV on average (23% of those formation energies) and up to 1.0. A state with fewer than two unpaired electrons had our DFT code's light search for lower electronic states, and its standard one lowered none of 180 such states. In 139 defects, VASP's r²SCAN levels on the same structures differed by 0.02 eV on average (0.8% of the first layer's HSE06 gap).", "notes": ["In HSE06 these atoms have left their sites in the clean stack, by up to 1.6 Å: in charge 0, O122. The energies and levels of such a charge include that rearrangement.", "In HSE06's charge 0 and −2 the added atom has displaced one of the stack's own, which leaves O160 or O167 as the interstitial. ", "The defect may have further levels in its own layer's wider gap, since a charge whose orbital lies in the bands of Si can't be kept on it here.", "In charge −2 it lies 7.5 Å into the amorphous HfSiO₄ from interface 2, the lower (001) face of Si under HfSiO₄."], "conventions": "Edges, levels and orbitals count from each functional's own valence edge of Si, where that layer comes nearest to the defect. A formation energy has the Fermi level there, and exchanges atoms with O₂ molecules. Atoms keep their numbers in the clean stack. The near atoms' places count from the defect's centre, with z across the layers. Each is at its periodic image nearest that, so a bond may cross the cell's edge. An IAO charge is an atom's charge in our DFT code's intrinsic atomic orbitals. A distortion includes any shift of whole layers against each other, which so small a cell can exaggerate.", "band_edges_eV": {"HSE06": {"Si": {"valence": 0.0, "conduction": 1.13}, "amorphous HfSiO₄": {"valence": -3.27, "conduction": 2.63}}, "HISS": {"Si": {"valence": 0.0, "conduction": 1.41}, "amorphous HfSiO₄": {"valence": -3.71, "conduction": 3.03}}, "TASK": {"Si": {"valence": 0.0, "conduction": 1.0}, "amorphous HfSiO₄": {"valence": -3.02, "conduction": 2.7}}, "r²SCAN": {"Si": {"valence": 0.0, "conduction": 0.76}, "amorphous HfSiO₄": {"valence": -2.72, "conduction": 2.03}}, "G₀W₀ from HSE06, in the bulk crystal, on HSE06's scale, with no like correction to the defect's levels": {"known_error": "G₀W₀'s edges aren't shown to be better than the hybrids'. It has no vertex terms or vibrations, its gap of Si is 1.41 eV, or 26% over the 1.12 measured at room temperature, and a start from r²SCAN made seven crystals' gaps 6 to 15% narrower.", "Si": {"valence": -0.55, "conduction": 0.86}}}, "lowest held charges as the Fermi level rises through the gap of Si": {"HSE06": ["0", "−2"], "HISS": ["0", "−2"], "TASK": ["0", "−2"], "r²SCAN": ["0", "−2"]}, "charge_transition_levels": [{"charges": "0/−2", "eV": {"HSE06": 0.61, "HISS": 0.83, "TASK": 0.12, "r²SCAN": 0.2}, "against Si": {"in the gap": ["HSE06", "HISS", "TASK", "r²SCAN"]}, "in_HSE06": {"both_charges_can_be_the_lowest": true, "note": "The two charges differ in their bonds, so the distortion and any relaxation energy include that rebonding, which may have a barrier.", "from the edges of Si, eV": {"over_valence": 0.61, "under_conduction": 0.52}, "from the edges of amorphous HfSiO₄, eV": {"over_valence": 3.87, "under_conduction": 2.03}, "eV in a cell of twice the area": 0.57}}], "charge_states": [{"charge": "0", "formation_energy_eV": {"HSE06": -2.57, "HISS": -2.82, "r²SCAN": -2.61}, "in_HSE06": {"net_spin_moment_mu_B": 0, "atoms": [{"atom": "O235", "bonds_angstrom": {"Hf179": 1.946, "Hf230": 2.018}, "bond_angles_degrees": [107.1], "iao_charge": -0.78}, {"atom": "Si4", "bonds_angstrom": {"O122": 1.619, "O116": 1.62, "O160": 1.625, "Si12": 2.257}, "bond_angles_degrees": [104.8, 104.9, 107.7, 111.1, 113.9, 114.3], "iao_charge": 1.41, "iao_charge_in_the_clean_stack": 1.01}, {"atom": "Si11", "bonds_angstrom": {"O122": 1.667, "Si19": 2.334, "Si3": 2.345, "Si20": 2.38}, "bond_angles_degrees": [97.8, 101.6, 102.3, 109.5, 122.5, 124.9], "iao_charge": 0.45, "iao_charge_in_the_clean_stack": -0.2}, {"atom": "O122", "bonds_angstrom": {"Si4": 1.619, "Si11": 1.667}, "bond_angles_degrees": [128.2], "iao_charge": -0.9, "iao_charge_in_the_clean_stack": -0.83}, {"atom": "Hf179", "bonds_angstrom": {"O235": 1.946, "O121": 1.954, "O216": 2.077, "O176": 2.09, "O137": 2.092}, "iao_charge": 1.62, "iao_charge_in_the_clean_stack": 1.68}, {"atom": "Hf230", "bonds_angstrom": {"O119": 1.924, "O235": 2.018, "O229": 2.067, "O210": 2.079, "O160": 2.231, "O137": 2.246}, "iao_charge": 1.61, "iao_charge_in_the_clean_stack": 1.6}, {"atom": "O128", "bonds_angstrom": {"Si141": 1.593, "Hf193": 1.96}, "bond_angles_degrees": [149.8], "iao_charge": -0.84, "iao_charge_in_the_clean_stack": -0.87}, {"atom": "Hf222", "bonds_angstrom": {"O187": 1.979, "O151": 1.992, "O167": 2.025, "O158": 2.123, "O136": 2.191, "O186": 2.21}, "iao_charge": 1.63, "iao_charge_in_the_clean_stack": 1.66}], "new_bonds_angstrom": {"Si4–O160": 1.63, "Si11–O122": 1.67, "Hf179–O235": 1.95, "Hf230–O235": 2.02}, "broken_bonds_angstrom": {"Si4–Si11": 2.96, "O122–Hf179": 3.88, "O122–Hf230": 3.43, "O128–Hf222": 3.3, "Hf145–O151": 3.8, "O160–Hf179": 3.93}, "largest_move_of_a_host_atom_angstrom": {"within 5 Å": 2.15, "beyond": 0.58}, "included_correction_for_periodic_images_eV": -0.02, "near_atoms_angstrom": {"O235": [0.0, 0.0, 0.0], "Hf179": [-1.24, -1.5, 0.01], "Hf230": [-1.01, 1.62, 0.65], "O160": [0.78, 1.27, 1.93], "O137": [-2.53, 0.15, -0.12], "O176": [0.3, -2.8, -0.53], "Hf145": [2.25, 1.78, 0.46], "O210": [0.43, 3.08, 0.36], "O167": [-0.3, 1.9, -2.59], "Si4": [0.84, 0.28, 3.22], "O121": [-2.01, -2.12, 1.7], "O188": [3.37, 0.32, -0.27], "O116": [1.56, -1.12, 2.86], "O229": [-1.88, 2.92, -0.7], "O122": [-0.69, -0.12, 3.6], "O151": [1.81, 0.63, -3.14], "O119": [-2.08, 2.18, 2.15], "O216": [-2.2, -2.84, -1.25], "O187": [-0.52, -0.79, -4.02], "Hf222": [0.25, 1.01, -4.32], "Si3": [-2.0, -2.94, 3.11], "Si141": [3.3, 0.99, -3.55], "Si11": [-1.21, -1.33, 4.62], "Si12": [1.89, 1.49, 4.81], "O158": [-1.6, 1.75, -5.07], "O136": [1.04, -0.31, -5.88], "O128": [3.44, 0.85, -5.13], "O186": [0.58, 2.5, -5.91], "Si20": [0.29, -2.61, 5.95], "Si19": [-2.56, -0.01, 6.0], "Hf193": [3.05, -0.13, -6.78]}}, "change of HSE06's formation energy in a cell of twice the area, eV": 0.11, "higher_forms_without_the_electronic_search": {"r²SCAN": [{"eV_higher": 0.62, "net_spin_moment_mu_B": 0, "new_bonds_angstrom": {"Si4–O160": 1.64, "Si11–O122": 1.68, "Hf145–O235": 2.28, "Hf179–O187": 2.06, "Hf179–O235": 1.95, "Hf230–O235": 2.18}, "broken_bonds_angstrom": {"Si4–Si11": 2.94, "O121–Hf179": 3.81, "O122–Hf179": 5.11, "O122–Hf230": 3.38, "Hf145–O151": 3.32, "O160–Hf179": 3.95}}, {"eV_higher": 1.61, "net_spin_moment_mu_B": 0, "new_bonds_angstrom": {"Si4–O160": 1.62, "Hf145–O235": 2.38, "Hf179–O235": 2.09, "Hf230–O235": 2.07}, "broken_bonds_angstrom": {"Si4–Si11": 3.19, "O160–Hf179": 3.63}}, {"eV_higher": 3.41, "net_spin_moment_mu_B": 0, "new_bonds_angstrom": {"Hf145–O233": 2.81, "O160–O235": 1.46, "Hf179–O235": 2.24, "Hf230–O235": 2.11}, "broken_bonds_angstrom": {"O160–Hf179": 3.08}}, {"eV_higher": 3.65, "net_spin_moment_mu_B": 0, "new_bonds_angstrom": {"Hf145–O235": 2.23, "O160–O235": 1.49, "Hf179–O235": 2.31, "Hf230–O235": 2.26}, "broken_bonds_angstrom": {"O160–Hf230": 3.22}}, {"eV_higher": 3.78, "net_spin_moment_mu_B": 0, "new_bonds_angstrom": {"Hf145–O235": 2.14, "O160–O235": 1.49, "Hf230–O235": 2.17}}, {"eV_higher": 4.06, "net_spin_moment_mu_B": 0, "new_bonds_angstrom": {"Si129–O235": 1.66, "O167–O235": 1.55, "Hf222–O235": 2.25}}]}}, {"charge": "−2", "formation_energy_eV": {"HSE06": -1.36, "HISS": -1.17, "r²SCAN": -2.21}, "in_HSE06": {"net_spin_moment_mu_B": 0, "atoms": [{"atom": "O235", "bonds_angstrom": {"Si129": 1.592, "Hf222": 1.957}, "bond_angles_degrees": [126.9], "iao_charge": -0.86}, {"atom": "Si129", "bonds_angstrom": {"O235": 1.592, "O167": 1.6, "O163": 1.608, "O161": 1.709}, "bond_angles_degrees": [95.2, 103.3, 109.5, 109.8, 115.6, 122.0], "iao_charge": 1.74, "iao_charge_in_the_clean_stack": 1.73}, {"atom": "O229", "bonds_angstrom": {"Hf230": 1.9, "Hf224": 1.91}, "bond_angles_degrees": [145.4], "iao_charge": -0.7, "iao_charge_in_the_clean_stack": -0.83}, {"atom": "O167", "bonds_angstrom": {"Si129": 1.6, "Hf198": 2.102}, "bond_angles_degrees": [119.7], "iao_charge": -0.9, "iao_charge_in_the_clean_stack": -0.85}, {"atom": "Hf222", "bonds_angstrom": {"O235": 1.957, "O187": 1.996, "O186": 2.13, "O158": 2.2, "O136": 2.276, "O151": 2.28, "O128": 2.301}, "iao_charge": 1.62, "iao_charge_in_the_clean_stack": 1.66}], "new_bonds_angstrom": {"Si129–O235": 1.59, "O167–Hf198": 2.1, "Hf222–O235": 1.96}, "broken_bonds_angstrom": {"Si129–O229": 3.52, "O167–Hf222": 3.62}, "largest_move_of_a_host_atom_angstrom": {"within 5 Å": 2.96, "beyond": 0.5}, "included_correction_for_periodic_images_eV": 0.22, "near_atoms_angstrom": {"O160": [0.39, 0.55, -0.23], "Hf179": [-0.93, -1.2, 0.29], "O122": [-0.57, 0.05, 1.96], "Hf230": [-1.02, 1.9, 0.68], "O137": [-2.28, 0.29, -0.15], "O176": [0.5, -2.55, -0.41], "Hf145": [2.12, 1.61, -0.43], "O210": [0.51, 3.2, 0.28], "O151": [2.07, 0.83, -2.49], "Si4": [0.2, -0.31, 3.34], "O121": [-2.01, -2.19, 1.66], "O116": [1.31, -1.42, 2.85], "O188": [3.68, 0.35, -0.38], "O119": [-1.84, 2.29, 2.41], "O229": [-2.02, 3.3, -0.13], "O187": [-0.02, -0.67, -3.83], "O235": [0.41, 2.61, -3.09], "Hf222": [0.73, 1.12, -4.32], "O163": [-2.08, 3.39, -2.86], "Si129": [-0.6, 3.82, -3.31], "O161": [-0.04, 4.73, -1.98], "Hf224": [-3.47, 3.72, -1.29], "O158": [-1.29, 1.69, -4.98], "O128": [2.95, 0.84, -4.82], "O136": [1.05, -0.33, -6.04], "O186": [0.87, 2.47, -5.96], "O167": [-0.65, 4.43, -4.79], "Hf198": [-1.18, 3.19, -6.41]}}, "change of HSE06's formation energy in a cell of twice the area, eV": 0.04, "higher_forms_without_the_electronic_search": {"r²SCAN": [{"eV_higher": 0.55, "net_spin_moment_mu_B": 0, "new_bonds_angstrom": {"Si129–O235": 1.6, "Hf145–O235": 2.38, "Hf230–O235": 2.18}, "broken_bonds_angstrom": {"Si129–O229": 2.82}}]}}], "charges_tried_and_not_held": {"HSE06": {"+1": "a hole lay in the stack's own filled states, wholly or in part", "−1": "a hole lay in the stack's own filled states, wholly or in part"}, "r²SCAN": {"+1": "a hole lay in the stack's own filled states, wholly or in part", "−1": "a hole lay in the stack's own filled states, wholly or in part"}}, "agreement_of_the_functionals": {"formation_energies_of_one_sign": "2 of 2"}, "run_times": ["r²SCAN relaxation in our DFT code (234 atoms): 97 s on 16 vCPUs (AMD EPYC).", "search of the defect's forms with the learned potential PET-MAD, 2 runs (235 atoms): 456 to 459 s each on 16 vCPUs (Intel Xeon).", "r²SCAN single point with a search for lower states in our DFT code (234 atoms): 191 s on 16 vCPUs (AMD EPYC).", "r²SCAN rough single points on the proposed forms in our DFT code, 7 runs (235 atoms): 38 to 185 s each on 16 vCPUs (AMD EPYC 9755).", "r²SCAN relaxation in our DFT code, 19 runs (234 to 235 atoms): 12 to 29 s each on one H100.", "relaxations with a learned potential, and not DFT, 4 runs (235 atoms): 8 to 20 s each on one shared H100.", "r²SCAN single point with a search for lower states in our DFT code, 2 runs (235 atoms): 15 s each on one H100.", "HSE06 relaxation in our DFT code (234 atoms): 419 s on 16 vCPUs (AMD EPYC).", "HSE06 single point with a search for lower states in our DFT code (234 atoms): 46 s on one H200.", "HSE06 relaxation in our DFT code, 6 runs (235 to 469 atoms): 17 to 52 s each on one H100.", "HSE06 single point with a search for lower states in our DFT code, 2 runs (235 atoms): 49 s each on one H100.", "HISS single point with a search for lower states in our DFT code, 3 runs (234 to 235 atoms): 66 to 94 s each on one H100.", "TASK single point with a search for lower states in our DFT code, 2 runs (235 atoms): 15 s each on one H100.", "TASK single point with a search for lower states in our DFT code (234 atoms): 209 s on 16 vCPUs (AMD EPYC).", "HSE06 relaxation in our DFT code (468 atoms): 43 s on one H200."]}